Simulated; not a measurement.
{"property": "capture of carriers at a defect's level", "host": "Hf₀.₅Zr₀.₅O₂ in hafnia's polar orthorhombic form, with Hf and Zr in alternate (001) planes", "formula": "HfZrO4", "space_group": "Pc", "defect": "C on a site of O next to Sc on a site of Hf", "symbol": "C_O–Sc_Hf", "level": "(+1/0)", "lies_on": "site 2 of O's 4 kinds (2 Hf and 1 Zr at a mean 2.11 Å in the crystal)", "method": "Every value is calculated by DFT, and not measured, in our plane-wave PAW DFT code. Each is under its method's name: the screened hybrid HSE06; DD-r²SCAN, which is r²SCAN with a share of 1/ε∞ = 0.205 of unscreened exact exchange; the middle-range hybrid HISS; or plain r²SCAN, whose gap is too narrow. The cell has 144 sites, on r²SCAN's lattice, with one mean-value k-point and smooth cutoffs centred on 510 eV (HSE06 and HISS) and 540 eV (DD-r²SCAN and r²SCAN). Each charge's start came from a search of many sites, shapes and spins in r²SCAN and HSE06, on an earlier build. HSE06 relaxed those starts. To find two states that a downhill path joins, one charge's structure is then given the other charge and relaxed. Each method relaxed both states at those spins, and followed each along the line through the minima, with closed shells kept unpolarised. Lower electronic states were searched for at both minima's structures, and not at the other points. The points take a looser SCF tolerance than the default, which moved a test's energy by under 0.2 meV. Where the carrier leaves its orbital on the defect, the difference of the two curves is extended as a straight line. Levels have Kumagai and Oba's correction (Phys. Rev. B 89, 195205), and count from that method's own band edges. The ions beyond the cell are added, as a second vibration that a point charge displaces, to the relaxation energies, Huang–Rhys factors, light, barriers and cross-sections. Cross-sections follow Alkauskas, Yan and Van de Walle (Phys. Rev. B 90, 075202), on each method's anharmonic curves. All take HSE06's electron–phonon coupling with the bands within 26 meV of the edge, uncorrected for the cell's charge, and a point charge's Sommerfeld factor at HSE06's harmonic mean mass. That analysis is by our own code. There is no spin–orbit coupling, dispersion term, vibrational entropy or narrowing of the gap by vibrations.", "lab_check": {"result": "This kind missed most of the marks that were set before it was compared with measurements. Only its levels passed. The figures are HSE06's, mostly for Si, Ge and GaN, and no gate oxide or silicon nitride was checked.", "levels": "Passed in HSE06 and DD-r²SCAN, and missed in the other two. 55 of 57 were found, and missed by 0.13 eV on average (10% of the gap), and by up to 0.67. DD-r²SCAN's missed by 0.13, HISS's by 0.18 and r²SCAN's by 0.28. Differences within a host missed by 0.14 eV, which is 90% of their mean size, though those over 0.2 eV had the right sign in 93% of pairs. The only three in oxides (Ga₂O₃ and ZnO) were all about 0.4 eV too shallow (34 to 71% of their depth). HSE06's gaps of GaN and AlN are 8% too narrow, and the other hybrids' 5 to 16% too wide. Oxides' gaps may be further off.", "relaxation_energies": "Missed. 20 were too large by 0.17 eV on average (53% of the measured mean), as an offset and not a factor, and the other hybrids' were larger still. In GaN about 0.07 eV of that comes from how the measured ones are defined. Changes within a host were good to 28%, and those over 0.1 eV had the right sign in 96% of pairs. Ten phonon energies were 37% too low, largely as they leave out the ions beyond the cell.", "light": "Missed. All 16 energies were too low, by 0.45 eV on average (17%; DD-r²SCAN's missed by 12% and HISS's by 11%) and by up to 1.3 in ZnO, though changes over 0.2 eV within a host all had the right sign. Ten widths in GaN were within 11% on average, but their order was unreliable.", "cross_sections": "Missed badly. 30 of 44 got a value. The 16 that release under three times their relaxation energy were off by a median factor of 10, and by up to 10⁵. The other 14 were off by a median factor of about 6,000, and by up to 10¹⁰ or more, nearly all too low, as were all 7 at attractive centres.", "barriers": "Missed. The cross-sections' own had a value for only 11, which missed by 0.02 eV on average, or as much as their size. Of the 16 classical barriers on the curves, 8 were under 0.1 eV, and the rest were 0.12 to 2.3 eV. So a high barrier or a small cross-section here doesn't show that the real capture is slow."}, "known_error": "A random sample, of 69 levels of 25 defects, was repeated in HSE06 in a cell about twice as large, at one k-point. In gaps over 2 eV the levels moved by 0.3% of the gap on average, the relaxation energies by 1.5% of their mean and the barriers by 5% of theirs. In narrower gaps those were 1.3%, 7% and 27%, the last mostly in a few cases. Cross-sections typically moved under twofold, but at worst by over 10⁵ (in Ge). By the later, fuller set of those repeats, about one in nine distances between the minima, and one in seven Huang–Rhys factors, moved by 10% or more. Searching 26 crossings in all coordinates changed their barriers by about 20% of their mean, and lowered 5 by over 0.1 eV. In a small cell, VASP's HSE06 repeated 172 sums of the two relaxation energies to 0.3% of their mean in the wider gaps, and to 0.5% in the narrower. In one more it ended in another electronic state, and was 55% higher. A barrier that rests on an extended curve is rough. Searching 61 defects again, with three times the random moves, found a lower state at 7 of their 183 stable charges (4%).", "definitions": "Q is the mass-weighted distance along the straight line from the higher charge's minimum (x = 0) to the lower's (x = 1). A charge's relaxation energy is its energy at the other's structure above its own minimum. Its phonon energy is from the cell's curvature along Q about that minimum, and its Huang–Rhys factor counts the phonons in its relaxation. A barrier on the curves is the least classical energy at which the two states meet, with the carrier at its band's edge. Tunnelling or a crossing off the line can make a real activation energy far lower, and a repulsive centre's field adds to it. Marcus's is (released − λ)²/4λ, for the mean relaxation energy λ, where the two are within twofold. A capture is inverted if it releases more than the final charge's relaxation energy. Light's energies are vertical ones, between the level and that band's edge. They're given where they lie in the gap and both charges keep the carrier on the defect, and don't show that it glows. A width is at half height, for a Gaussian. It takes one vibration along the line for all those in the cell, and so is narrower than they would give wherever soft and stiff ones both take part. A cross-section is for direct capture by many phonons alone, into one final structure, and is the coefficient over √(3kT/m), with the density-of-states mass. It leaves out capture through excited or hydrogen-like states, other vibrations, Auger capture and light, so a real one can be far larger. The carrier is taken to be in its band, though many oxides trap holes by themselves. A host's atom between the sites, with an empty site beside it, has sometimes just swung aside by about 1 Å, with its bonds whole. A small v is a vacancy.", "notes_with_values_in_HSE06_unless_they_name_another_method": ["In this host HSE06 traps a hole with no defect, about 0.35 eV from its band's edge. So a defect binds one only by as much as its level is deeper than that.", "Some of these results are doubtful; see the notes after them."], "band_gap_eV": {"HSE06": 5.62, "DD-r²SCAN": 6.33, "HISS": 6.49, "r²SCAN": 4.47}, "level_above_valence_band_eV": {"HSE06": 4.85, "DD-r²SCAN": 5.21, "HISS": 5.53, "r²SCAN": 4.01}, "distance_between_the_minima_u½Å": {"HSE06": 2.63, "DD-r²SCAN": 2.59, "HISS": 2.54, "r²SCAN": 2.52}, "longest_move_of_an_atom_Å": {"HSE06": 0.12, "DD-r²SCAN": 0.12, "HISS": 0.12, "r²SCAN": 0.11}, "part_of_each_relaxation_energy_from_ions_beyond_the_cell_eV": 0.29, "states": [{"charge": 1, "net_spin_μB": 0, "structure_in_HSE06": "One C lies between the sites, with 2 O at 1.42 to 1.52 Å, 1 Zr at 2.16 Å, 1 Sc at 2.24 Å and 1 Hf at 2.36 Å. One Sc lies on a 7-fold site of Hf, with 6 O at 2.09 to 2.19 Å and 1 C at 2.24 Å. A 3-fold site of O is empty, 1.59 Å from the C and 2.28 Å from the Sc. Those two atoms are 2.24 Å apart.", "relaxation_energy_eV": {"HSE06": 1.02, "DD-r²SCAN": 1.05, "HISS": 1.09, "r²SCAN": 0.93}, "phonon_energy_meV": {"HSE06": 30, "DD-r²SCAN": 31, "HISS": 33, "r²SCAN": 30}, "Huang_Rhys_factor": {"HSE06": 28.0, "DD-r²SCAN": 28.0, "HISS": 28.0, "r²SCAN": 25.0}}, {"charge": 0, "net_spin_μB": 1, "structure_in_HSE06": "One C lies between the sites, with 2 O at 1.42 to 1.51 Å, 1 Zr at 2.14 Å, 1 Sc at 2.22 Å and 1 Hf at 2.30 Å. One Sc lies on a 7-fold site of Hf, with 6 O at 2.12 to 2.19 Å and 1 C at 2.22 Å. A 3-fold site of O is empty, 1.68 Å from the C and 2.19 Å from the Sc. Those two atoms are 2.22 Å apart.", "relaxation_is_a_rough_one_from_an_extended_curve_in": "HSE06 and r²SCAN", "relaxation_energy_eV": {"HSE06": 0.85, "DD-r²SCAN": 0.89, "HISS": 0.94, "r²SCAN": 0.7}, "phonon_energy_meV": {"HSE06": 27, "DD-r²SCAN": 28, "HISS": 30, "r²SCAN": 26}, "Huang_Rhys_factor": {"HSE06": 24.0, "DD-r²SCAN": 25.0, "HISS": 25.0, "r²SCAN": 20.0}}], "electron_capture": {"reaction": "C_O–Sc_Hf(+1) + e⁻ → C_O–Sc_Hf(0)", "centre": "attractive", "energy_released_eV": {"HSE06": 0.77, "DD-r²SCAN": 1.12, "HISS": 0.97, "r²SCAN": 0.46}, "barrier_rests_on_an_extended_curve_in": "HSE06, DD-r²SCAN and r²SCAN", "barrier_on_the_curves_eV": {"HSE06": 0.0, "DD-r²SCAN": 0.02, "HISS": 0.0, "r²SCAN": 0.03}, "Marcus's_barrier_eV": {"HSE06": 0.01, "DD-r²SCAN": 0.01, "HISS": 0.0, "r²SCAN": 0.04}, "emitted_light_eV": {"DD-r²SCAN": 0.23}, "absorbed_light_that_frees_the_carrier_eV": {"HSE06": 1.79, "DD-r²SCAN": 2.17, "HISS": 2.06, "r²SCAN": 1.39}, "doubts_on_the_cross_section": "A value over 2.4e-14 cm² passes what s-wave scattering allows at 300 K, so it only shows that the capture is very fast.", "direct_multiphonon_cross_section_at_300_K_cm²": {"HSE06": 8.6e-14, "DD-r²SCAN": 6.3e-14, "HISS": 9e-14, "r²SCAN": 4e-14}, "its_range_among_the_hybrids_in_decades": 0.2, "in_HSE06": {"coupling_eV_per_u½Å": 0.022, "coupling_taken_at": "C_O–Sc_Hf(0)", "Sommerfeld_factor_at_300_K": 9.2, "coefficient_at_300_K_cm³_per_s": 7.5e-07, "cross_section_cm²": {"150 K": 2e-13, "450 K": 5e-14}, "its_activation_energy_near_300_K_eV": -0.03}}, "hole_capture": {"reaction": "C_O–Sc_Hf(0) + h⁺ → C_O–Sc_Hf(+1)", "centre": "neutral", "energy_released_eV": {"HSE06": 4.85, "DD-r²SCAN": 5.21, "HISS": 5.53, "r²SCAN": 4.01}, "barrier_on_the_curves_eV": {"HSE06": "over 2.5", "DD-r²SCAN": "over 2.5", "HISS": "over 2.5"}, "Marcus's_barrier_eV": {"HSE06": "over 2.5", "DD-r²SCAN": "over 2.5", "HISS": "over 2.5", "r²SCAN": "over 2.5"}, "emitted_light_eV": {"HSE06": 3.83, "DD-r²SCAN": 4.16, "HISS": 4.44, "r²SCAN": 3.08}, "its_width_at_0_K_eV": {"HSE06": 0.51, "DD-r²SCAN": 0.52, "HISS": 0.53, "r²SCAN": 0.5}, "absorbed_light_that_frees_the_carrier_eV": {"DD-r²SCAN": 6.1, "HISS": 6.46}, "doubts_on_the_cross_section": "In HSE06 the capture releases over three times its relaxation energy, where one vibration gives far too little, and other routes usually take over. The coupling along the line is very weak, as it is where symmetry forbids it, so other vibrations, or a band just past the edge, may carry the capture.", "direct_multiphonon_cross_section_at_300_K_cm²": {"HSE06": "under 1e-24", "DD-r²SCAN": "under 1e-24", "HISS": "under 1e-24", "r²SCAN": "under 1e-24"}, "in_HSE06": {"coupling_eV_per_u½Å": 0.0009, "coupling_taken_at": "C_O–Sc_Hf(0)", "Sommerfeld_factor_at_300_K": 1.0}}, "agreement_between_methods": {"the_level_lies": {"in the gap's upper half": "HSE06, DD-r²SCAN, HISS and r²SCAN"}, "the_lower_barrier_on_the_curves_is": {"the electron's": "HSE06, DD-r²SCAN, HISS and r²SCAN"}, "the_electron's_capture_is": {"not inverted": "HSE06 and r²SCAN", "inverted": "DD-r²SCAN and HISS"}, "the_hole's_capture_is": {"inverted": "HSE06, DD-r²SCAN, HISS and r²SCAN"}, "range_of_λ_among_the_hybrids_as_percent_of_its_mean": 8}, "atoms_in_HSE06": {"orbital_that_takes_the_carrier": "By Löwdin's projections at x = 0.5 and one k-point, which can make like atoms differ, it has 49% on Zr2 (mostly d), 8% on Sc1 (mostly d), 8% on Zr3 (mostly d) and 7% on Hf1 (mostly d), and 4% on the half of the atoms that is furthest from the defect.", "bonds_and_near_distances_that_change_most_Å_from_+1_to_0": ["O14–Zr2 2.114 → 2.248", "Zr2–O13 2.071 → 2.137", "O12–Hf1 2.214 → 2.280", "O11–Zr2 2.091 → 2.155", "Hf2–O10 2.165 → 2.108", "Hf1–C1 2.359 → 2.305"], "columns": "atom | place at x = 0, in Å from the defect's middle | move to x = 1, in Å | moments at x = 0 and 1, in μB | Bader charges likewise", "nearest_atoms": ["C1 | -0.25 0.61 0.82 | -0.02 -0.02 0.09 | 0.00 0.03 | -0.04 -0.04", "Sc1 | 0.59 -1.28 -0.05 | -0.04 0.07 -0.04 | 0.00 0.09 | 2.09 2.08", "O1 | 0.79 0.04 1.61 | -0.01 -0.02 0.07 | 0.00 0.01 | -1.26 -1.27", "O2 | -1.48 0.58 1.71 | -0.01 0.03 0.10 | 0.00 0.01 | -1.24 -1.24", "O4 | 1.68 -2.50 -1.36 | -0.02 0.02 -0.01 | 0.00 0.00 | -1.39 -1.39", "O5 | -0.87 -2.10 1.25 | -0.02 0.01 -0.01 | 0.00 0.00 | -1.37 -1.37", "Zr1 | 0.16 1.87 2.52 | 0.01 0.02 0.03 | 0.00 0.00 | 2.56 2.55", "O6 | 2.16 0.01 -0.83 | 0.02 0.00 0.01 | 0.00 0.01 | -1.38 -1.39", "O7 | -1.02 -2.01 -1.34 | -0.02 -0.05 0.01 | 0.00 0.02 | -1.39 -1.40", "Hf1 | -2.14 1.74 -0.01 | 0.09 -0.03 -0.01 | 0.00 0.10 | 2.73 2.67", "O8 | -1.00 2.83 -1.33 | -0.01 0.10 0.01 | 0.00 0.02 | -1.40 -1.42", "Zr2 | 0.30 1.76 -2.75 | -0.07 -0.08 0.05 | 0.00 0.43 | 2.71 2.33", "O9 | -2.89 0.03 -0.78 | -0.01 -0.02 0.04 | 0.00 0.01 | -1.38 -1.40", "O10 | -1.51 0.69 -3.26 | -0.05 0.00 -0.10 | 0.00 0.02 | -1.38 -1.39", "O11 | 1.56 2.64 -1.34 | 0.00 0.01 0.02 | 0.00 0.01 | -1.39 -1.40", "Zr3 | -2.41 -1.02 -2.60 | 0.03 0.03 0.03 | 0.00 0.08 | 2.74 2.71", "O12 | -3.67 2.68 -1.30 | 0.02 -0.01 -0.03 | 0.00 0.00 | -1.39 -1.39", "O13 | -0.82 3.07 -3.90 | -0.04 0.01 0.00 | 0.00 0.01 | -1.38 -1.39", "O14 | 1.81 2.68 -3.90 | 0.02 0.01 0.01 | 0.00 0.02 | -1.38 -1.39", "Zr4 | -2.41 4.04 -2.57 | 0.00 -0.02 -0.02 | 0.00 0.01 | 2.75 2.74", "Hf2 | -2.10 1.66 -5.11 | 0.00 0.02 -0.04 | 0.00 0.01 | 2.78 2.77"]}, "curves_in_HSE06": {"columns": "x | Q in u½Å | the cell's energy in eV above its own minimum, of C_O–Sc_Hf(+1) | of C_O–Sc_Hf(0). Brackets mark a point that the curve leaves out, as one charge's electrons are changing their state there or before it, and a dash one that wasn't obtained.", "points": ["-1.79 | -4.72 | 2.609 | –", "-1.33 | -3.50 | 1.407 | –", "-0.88 | -2.31 | 0.606 | –", "-0.43 | -1.14 | 0.144 | (0.788)", "0.00 | 0.00 | 0.000 | (0.537)", "0.25 | 0.66 | 0.047 | 0.320", "0.50 | 1.32 | 0.187 | 0.147", "0.75 | 1.97 | 0.417 | 0.037", "1.00 | 2.63 | 0.734 | 0.000", "1.49 | 3.91 | 1.594 | 0.147", "1.98 | 5.20 | 2.773 | 0.607", "2.47 | 6.51 | 4.248 | 1.405", "2.99 | 7.87 | 6.024 | 2.603"]}, "host_crystal": {"primitive_cell_Å": ["0.0000 5.0511 0.0000", "-0.0077 0.0000 5.0781", "5.2654 0.0000 -0.0080"], "supercell_matrix": [[-2, 1, -1], [1, -2, -1], [-1, -2, 1]], "nearest_image_Å": 12.5, "means_over_directions_in_r²SCAN": {"optical_permittivity": 4.88, "static_permittivity": 23.6, "mean_longitudinal_optical_phonon_meV": 83}, "masses_of_one_band_and_valley_in_HSE06": {"electron": {"density_of_states": 1.8, "harmonic_mean": 1.8}, "hole": {"density_of_states": 2.5, "harmonic_mean": 1.7}}}, "notes_on_the_results": {"notes_with_values_in_HSE06_unless_they_name_another_method": ["In C_O–Sc_Hf(+1), C has left its site.", "In the search for starts C_O–Sc_Hf(+1) had another spin within 0.1 eV, so its spin is undecided.", "This C_O–Sc_Hf(0) lies 1.57 eV above the lowest that was found at that charge, and so is metastable. The level between the two charges' lowest states is at 3.28 eV from the valence band's edge.", "In C_O–Sc_Hf(0), C has left its site.", "C_O–Sc_Hf(0) is never the lowest charge (a negative U), by at least 0.03 eV: +1 and -1 are equal at 3.24 eV from the valence band's edge."]}, "run_times": ["HSE06 relaxation and search for lower electronic states in our DFT code, 4 runs (144 atoms): 31 to 42 s each on one H100.", "HSE06 in our DFT code: both charges' relaxations, the points of both curves, and the searches for lower electronic states (144 atoms): 260 s on one H100.", "HSE06 relaxation of the perfect supercell, and band edges in the primitive cell, in our DFT code (144 atoms): 24 s on one H200.", "HSE06 electron–phonon couplings with the band edges in our DFT code (144 atoms): 138 s on one H100.", "DD-r²SCAN in our DFT code: both charges' relaxations, the points of both curves, and the searches for lower electronic states (144 atoms): 245 s on one H100.", "DD-r²SCAN relaxation of the perfect supercell, and band edges in the primitive cell, in our DFT code (144 atoms): 24 s on one H200.", "HISS in our DFT code: both charges' relaxations, the points of both curves, and the searches for lower electronic states (144 atoms): 318 s on one H100.", "HISS relaxation of the perfect supercell, and band edges in the primitive cell, in our DFT code (144 atoms): 34 s on one H200.", "r²SCAN in our DFT code: both charges' relaxations, the points of both curves, and the searches for lower electronic states (144 atoms): 865 s on 32 vCPUs (Intel Xeon 6975P-C).", "r²SCAN relaxation of the perfect supercell, and band edges in the primitive cell, in our DFT code (144 atoms): 17 s on 32 vCPUs (AMD EPYC)."]}